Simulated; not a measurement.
{"formula": "GeSi", "space_group": "F-43m", "property": "a dopant's or impurity's charge states, levels and formation energy", "of": {"defect": "interstitial Ta"}, "series": ["Guests between the atoms in GeSi (F-43m)", "Ta between the atoms in different crystals"], "results": {"r²SCAN": {"method": {"name": "r²SCAN supercell at one k-point, searched from several starting structures in PBEsol, corrected for its size, and set against HSE06's band edges, with the energies of the states that are stable or nearly so from a larger supercell of 128 atoms at four k-points", "program": "VASP 6.6.1 for the supercells and the alignment of the band edges, and our DFT code for the host's permittivities, gap in HSE06 and competing phases, with our own scripts for the search, the relaxations and the size correction", "known_error": "As it's run here, against 10 measured levels of interstitials (all in Si or Ge), this method was 0.08 eV off on average, or 7% of the gap (18% at worst), where guessing mid-gap is 27% off. Any that it didn't find in the gap (2) count as at its edge. That passed our mark. As it's run here, against 33 measured levels of 4d and 5d metals on a site (21 in Si or Ge), this method was 0.18 eV off on average, or 14% of the gap (35% at worst), and mostly too high, where guessing mid-gap is 26% off. Any that it didn't find in the gap (5) count as at its edge. That passed our mark. The tests of the method as it's run here weren't blind: the calculation, and our rules for which values count, were refined after results on those cases had been seen, though nothing was fitted to them. Formation energies were checked only for 8 interstitial 3d metals in Si, and were 0.43 eV (16%) from measured ones on average, and mostly too low.", "formation_energies": "They are VASP's, all lowered by 0.07 eV, which is our DFT code's difference from it on single points at a charge of 0, each with its own elements. That is because VASP's PAW files here are lighter."}, "values": {"host_band_gap_in_HSE06_eV": 1.09, "stable_charges": [2, 1, 0, -1], "transition_levels": [{"charges": "+2/+1", "above_valence_band_eV": 0.18, "below_conduction_band_eV": 0.91}, {"charges": "+1/0", "above_valence_band_eV": 0.51, "below_conduction_band_eV": 0.59}, {"charges": "0/-1", "above_valence_band_eV": 0.94, "below_conduction_band_eV": 0.16}], "formation_energy_with_fermi_level_at_valence_band_top_eV": {"+3": 4.71, "+2": 4.17, "+1": 4.35, "0": 4.85, "-1": 5.79}, "formation_energy_with_fermi_level_in_mid_gap_eV": 4.85, "growth_for_these_energies": {"favours_the_defect": "most", "chemical_potentials_from_elements_at_0_K_eV": {"Ta": -1.38}, "in_equilibrium_with": ["the phases into which the crystal would decompose, in its place", "elemental Si", "solid TaSi₂ from the Materials Project"]}, "unpaired_electrons": {"+2": null, "+1": null, "0": 1, "-1": 0}}, "bader_charges": {"method": "Bader's partition of r²SCAN's density in our DFT code, on VASP's structures and spins, in units of e. They are usually much smaller than formal charges.", "by_the_cell's_charge": {"+2": {"guest": 0.9, "nearest_neighbours": [{"element": "Ge", "count": 6, "mean_charge": -0.39, "in_the_perfect_crystal": -0.34}, {"element": "Si", "count": 4, "mean_charge": 0.07, "in_the_perfect_crystal": 0.34}]}, "+1": {"guest": 0.8, "nearest_neighbours": [{"element": "Ge", "count": 6, "mean_charge": -0.43, "in_the_perfect_crystal": -0.34}, {"element": "Si", "count": 4, "mean_charge": 0.1, "in_the_perfect_crystal": 0.34}]}, "0": {"guest": 0.7, "nearest_neighbours": [{"element": "Ge", "count": 6, "mean_charge": -0.45, "in_the_perfect_crystal": -0.34}, {"element": "Si", "count": 4, "mean_charge": 0.12, "in_the_perfect_crystal": 0.34}]}, "−1": {"guest": 0.62, "nearest_neighbours": [{"element": "Ge", "count": 6, "mean_charge": -0.48, "in_the_perfect_crystal": -0.34}, {"element": "Si", "count": 4, "mean_charge": 0.14, "in_the_perfect_crystal": 0.34}]}}}, "second_code": {"method": "Our DFT code repeated the stable states in r²SCAN as single points on VASP's structures and spins, with its own PAW files and its own energies of the elements. It then searched each for a lower electronic state, with the spin free and the atoms held. The structures, the band edges, any change in a larger supercell and any hydrogen-like estimate are taken from the first calculation, so those aren't checked.", "levels_above_valence_band": {"(+2/+1)": {"VASP_eV": 0.18, "dft_eV": 0.18, "difference_as_percent_of_the_gap": 0.2}, "(+1/0)": {"VASP_eV": 0.51, "dft_eV": 0.5, "difference_as_percent_of_the_gap": -0.5}, "(0/−1)": {"VASP_eV": 0.94, "dft_eV": 0.93, "difference_as_percent_of_the_gap": -0.4}}, "formation_energy_from_the_elements_in_mid_gap": {"VASP_eV": 3.55, "dft_eV": 3.47, "difference_as_percent": -2.1}, "search_by_charge": {"+2": "It found no state more than 0.05 eV lower.", "+1": "It found no state more than 0.05 eV lower.", "0": "It found no state more than 0.05 eV lower.", "−1": "It found no state more than 0.05 eV lower."}}, "g0w0": {"method": "Our DFT code ran G₀W₀ from r²SCAN, without spin–orbit coupling, on the host's own cell, with a k-mesh of 4×4×4, and on the defect's closed shells, with the supercell's 54 sites and one k-point. A closed shell's quasiparticle gives the level with the atoms held, and our own code corrects that for the cell's size, taking its charge as a point. VASP's energy of the relaxation that follows is added where an electron leaves, and subtracted where one arrives. A level that takes several electrons at once is the mean of its steps. These levels weren't converged in the cell's size or checked against measurements, and a d or f level can depend strongly on the functional from which G₀W₀ starts.", "host's_gap_eV": 1.18, "levels": {"(+1/0)": {"r²SCAN's_level_as_percent_of_HSE06's_gap": 46, "G₀W₀'s_level_above_its_valence_band_eV": 0.58, "as_percent_of_its_gap": 49, "steps": [{"from_charge": 1, "to_charge": 0, "G₀W₀'s_level_with_the_atoms_held_eV": 0.84, "r²SCAN's_relaxation_energy_eV": 0.12, "change_in_a_larger_supercell_eV": -0.15}]}}}}, "HSE06": {"method": {"name": "HSE06 supercell at one k-point, with the atoms relaxed from where r²SCAN left them after a search in PBEsol, and corrected for its size, with r²SCAN's changes of energy in a larger supercell of 128 atoms at four k-points", "program": "Our DFT code, after the semilocal runs in VASP 6.6.1, with our own scripts for the search, the relaxations and the size correction", "known_error": "As it's run here, against 9 measured levels of interstitials (all in Si or Ge), this method was 0.13 eV off on average, or 12% of the gap (28% at worst), where guessing mid-gap is 26% off. Any that it didn't find in the gap (2) count as at its edge. That missed our pass mark, since it lacked over a fifth of the levels. It gave no value for 1 more. As it's run here, against 33 measured levels of 4d and 5d metals on a site (21 in Si or Ge), this method was 0.12 eV off on average, or 10% of the gap (32% at worst), and mostly too high, where guessing mid-gap is 26% off. Any that it didn't find in the gap (6) count as at its edge. That passed our mark. The tests of the method as it's run here weren't blind: the calculation, and our rules for which values count, were refined after results on those cases had been seen, though nothing was fitted to them."}, "values": {"host_band_gap_eV": 1.09, "stable_charges": [2, 1, 0, -1], "transition_levels": [{"charges": "+2/+1", "above_valence_band_eV": 0.16, "below_conduction_band_eV": 0.93}, {"charges": "+1/0", "above_valence_band_eV": 0.51, "below_conduction_band_eV": 0.58}, {"charges": "0/-1", "above_valence_band_eV": 0.97, "below_conduction_band_eV": 0.13}], "capture_of_a_carrier": {"check_of_the_relaxation_energy": {"method": "r²SCAN in VASP, on its own structures, corrected for each cell's size", "in_the_first_supercell_at_one_k_point_eV": 0.11, "in_128_atoms_with_four_k_points_eV": 0.14}, "charge_before": 1, "captures": "electron", "zero_phonon_line_eV": 0.58, "relaxation_energy_eV": 0.13, "mean_phonon_energy_meV": 26, "huang_rhys_factor": 5.1, "classical_barrier_to_nonradiative_capture_eV": 0.37, "emission_peak_if_radiative_eV": 0.45, "emission_width_at_300_K_eV": 0.2}}}, "DD-RSH-CAM": {"method": {"name": "DD-RSH-CAM supercell at one k-point, with the atoms relaxed from where r²SCAN left them after a search in PBEsol, and corrected for its size, with r²SCAN's changes of energy in a larger supercell of 128 atoms at four k-points", "program": "Our DFT code, after the semilocal runs in VASP 6.6.1, with our own scripts for the search, the relaxations and the size correction", "known_error": "As it's run here, against 9 measured levels of interstitials (all in Si or Ge), this method was 0.23 eV off on average, or 20% of the gap (54% at worst), and mostly too high, where guessing mid-gap is 26% off. Any that it didn't find in the gap (2) count as at its edge. That missed our pass mark, since it lacked over a fifth of the levels. It gave no value for 1 more. As it's run here, against 31 measured levels of 4d and 5d metals on a site (21 in Si or Ge), this method was 0.17 eV off on average, or 13% of the gap (32% at worst), and mostly too high, where guessing mid-gap is 25% off. Any that it didn't find in the gap (6) count as at its edge. That passed our mark. It gave no value for 2 more. The tests of the method as it's run here weren't blind: the calculation, and our rules for which values count, were refined after results on those cases had been seen, though nothing was fitted to them."}, "values": {"host_band_gap_eV": 1.01, "stable_charges": [2, 1, 0, -1], "transition_levels": [{"charges": "+2/+1", "above_valence_band_eV": 0.12, "below_conduction_band_eV": 0.89}, {"charges": "+1/0", "above_valence_band_eV": 0.45, "below_conduction_band_eV": 0.56}, {"charges": "0/-1", "above_valence_band_eV": 0.88, "below_conduction_band_eV": 0.13}], "capture_of_a_carrier": {"check_of_the_relaxation_energy": {"method": "r²SCAN in VASP, on its own structures, corrected for each cell's size", "in_the_first_supercell_at_one_k_point_eV": 0.11, "in_128_atoms_with_four_k_points_eV": 0.14}, "charge_before": 1, "captures": "electron", "zero_phonon_line_eV": 0.56, "relaxation_energy_eV": 0.13, "mean_phonon_energy_meV": 26, "huang_rhys_factor": 4.9, "classical_barrier_to_nonradiative_capture_eV": 0.36, "emission_peak_if_radiative_eV": 0.43, "emission_width_at_300_K_eV": 0.2}}}}, "formation_energy_from_the_elements_in_mid_gap": {"about": "The guest comes from its element at 0 K, and any atom that it replaces returns to its own, so no compound limits their chemical potentials. The Fermi level is in the middle of HSE06's gap, and each method has its own lowest charge there. The elements have r²SCAN's structures and magnetic orders in each method, but for weak moments and moves worth under 0.05 eV, and any change that r²SCAN found in a larger supercell is added in each. Unless it's noted otherwise, the r²SCAN and rev-vdW-DF2 values are VASP's, shifted by our DFT code's difference from it on single points in r²SCAN. The HSE06 value comes from the same code and supercells as its levels, with no dispersion forces. The rev-vdW-DF2 value comes from single points in VASP on r²SCAN's structures and spins, at each charge within 0.5 eV of the lowest in r²SCAN. HSE06's and rev-vdW-DF2's formation energies haven't been checked against measurements. HSE06's value rests on elemental Ta, and a hybrid is poorly suited to a metal with partly filled d bands.", "r²SCAN": {"program": "VASP, shifted towards our DFT code", "charge": 0, "energy_eV": 3.47}, "HSE06": {"program": "our DFT code", "charge": 0, "energy_eV": 3.54, "by_charge_with_fermi_level_at_valence_band_top_eV": {"+2": 2.86, "+1": 3.03, "0": 3.54, "−1": 4.51}}, "rev-vdW-DF2": {"program": "VASP, shifted towards our DFT code", "charge": 0, "energy_eV": 3.42}, "agreement": {"on_the_sign": "they agree", "spread_eV": 0.12, "spread_as_percent_of_the_mean_size": 3}}, "explaining_quantities": {"about": "These are for the first supercell, and the charges that came out stable, except those whose energy is only an estimate. Each functional relaxes from the last one's structure, and stops once it's predicted to gain under 8 meV more (16 in r²SCAN, after its first step), so distances may be a few hundredths of an Å off its own minimum, or still the last one's. One k-point can split bonds that should be equal, by as much as 6% for a soft centre in a narrow gap, and so a splitting of that size doesn't show a real distortion. A guest's move off its site may be false too. Orbitals are Kohn–Sham ones at the supercell's one k-point, which misses the band edges, and count from that functional's own valence-band top with no correction for the cell's charge, so they aren't transition levels. The nearest atoms needn't all be bonded.", "host_band_edges_on_r²SCAN's_structure_with_the_mean_potentials_aligned": {"r²SCAN": {"valence_band_top_eV": 0.0, "conduction_band_bottom_eV": 0.78}, "HSE06": {"valence_band_top_eV": -0.21, "conduction_band_bottom_eV": 0.89}}, "host_static_permittivity_in_r²SCAN_principal_values": [13.0, 13.0, 13.0], "r²SCAN": {"moments_and_shares": "within VASP's atomic spheres", "by_charge": {"+2": {"is_settled": false, "no_atom_moved_in_this_functional": true, "nearest_atoms_Å": {"Si": [2.44, 2.47, 2.54, 2.54], "Ge": [2.72, 2.84, 2.85, 2.87, 2.87, 2.95]}, "largest_move_of_a_host_atom_Å": 0.19, "the_cell's_moment_μB": 1, "moment_on_the_guest_μB": 0.33, "highest_filled_orbital": {"eV": 0.0, "percent_on_the_guest": 39}, "lowest_empty_orbital": {"eV": 0.34, "percent_on_the_guest": 40}}, "+1": {"is_settled": false, "nearest_atoms_Å": {"Si": [2.43, 2.43, 2.55, 2.56], "Ge": [2.67, 2.86, 2.87, 2.88, 2.88, 2.96]}, "largest_move_of_a_host_atom_Å": 0.24, "the_cell's_moment_μB": 0, "highest_filled_orbital": {"eV": 0.18, "percent_on_the_guest": 38}, "lowest_empty_orbital": {"eV": 0.7, "percent_on_the_guest": 37}}, "0": {"nearest_atoms_Å": {"Si": [2.42, 2.43, 2.52, 2.53], "Ge": [2.79, 2.85, 2.85, 2.85, 2.85, 2.89]}, "largest_move_of_a_host_atom_Å": 0.14, "the_cell's_moment_μB": 1, "moment_on_the_guest_μB": 0.3, "highest_filled_orbital": {"eV": 0.43, "percent_on_the_guest": 37}, "lowest_empty_orbital": {"eV": 0.82, "percent_on_the_guest": 36}}, "-1": {"nearest_atoms_Å": {"Si": [2.42, 2.43, 2.49, 2.49], "Ge": [2.83, 2.83, 2.84, 2.84, 2.84, 2.87]}, "largest_move_of_a_host_atom_Å": 0.09, "the_cell's_moment_μB": 0, "highest_filled_orbital": {"eV": 0.59, "percent_on_the_guest": 37}, "lowest_empty_orbital": {"eV": 1.23, "percent_on_the_guest": 14}}}}, "HSE06": {"moments_and_shares": "Hirshfeld's and Voronoi's, in our DFT code", "by_charge": {"+2": {"nearest_atoms_Å": {"Si": [2.44, 2.47, 2.54, 2.54], "Ge": [2.73, 2.85, 2.85, 2.87, 2.88, 2.95]}, "largest_move_of_a_host_atom_Å": 0.19, "the_cell's_moment_μB": 1, "moment_on_the_guest_μB": 0.38, "highest_filled_orbital": {"eV": 0.0, "percent_on_the_guest": 23}, "lowest_empty_orbital": {"eV": 0.7, "percent_on_the_guest": 22}}, "+1": {"nearest_atoms_Å": {"Si": [2.43, 2.44, 2.56, 2.57], "Ge": [2.66, 2.86, 2.86, 2.87, 2.87, 2.94]}, "largest_move_of_a_host_atom_Å": 0.25, "the_cell's_moment_μB": 0, "highest_filled_orbital": {"eV": 0.21, "percent_on_the_guest": 22}, "lowest_empty_orbital": {"eV": 1.09, "percent_on_the_guest": 20}}, "0": {"nearest_atoms_Å": {"Si": [2.42, 2.43, 2.54, 2.54], "Ge": [2.79, 2.84, 2.84, 2.84, 2.84, 2.87]}, "largest_move_of_a_host_atom_Å": 0.15, "the_cell's_moment_μB": 1, "moment_on_the_guest_μB": 0.36, "highest_filled_orbital": {"eV": 0.49, "percent_on_the_guest": 22}, "lowest_empty_orbital": {"eV": 1.21, "percent_on_the_guest": 18}}, "-1": {"nearest_atoms_Å": {"Si": [2.43, 2.44, 2.5, 2.5], "Ge": [2.82, 2.83, 2.83, 2.83, 2.84, 2.86]}, "largest_move_of_a_host_atom_Å": 0.09, "the_cell's_moment_μB": 0, "highest_filled_orbital": {"eV": 0.67, "percent_on_the_guest": 21}, "lowest_empty_orbital": {"eV": 1.58, "percent_on_the_guest": 4}}}}, "DD-RSH-CAM": {"moments_and_shares": "Hirshfeld's and Voronoi's, in our DFT code", "by_charge": {"+2": {"nearest_atoms_Å": {"Si": [2.44, 2.47, 2.54, 2.54], "Ge": [2.74, 2.85, 2.85, 2.87, 2.88, 2.95]}, "largest_move_of_a_host_atom_Å": 0.19, "the_cell's_moment_μB": 1, "moment_on_the_guest_μB": 0.37, "highest_filled_orbital": {"eV": -0.02, "percent_on_the_guest": 22}, "lowest_empty_orbital": {"eV": 0.65, "percent_on_the_guest": 21}}, "+1": {"nearest_atoms_Å": {"Si": [2.44, 2.44, 2.56, 2.57], "Ge": [2.67, 2.86, 2.86, 2.86, 2.87, 2.94]}, "largest_move_of_a_host_atom_Å": 0.25, "the_cell's_moment_μB": 0, "highest_filled_orbital": {"eV": 0.17, "percent_on_the_guest": 21}, "lowest_empty_orbital": {"eV": 1.02, "percent_on_the_guest": 19}}, "0": {"nearest_atoms_Å": {"Si": [2.43, 2.44, 2.54, 2.55], "Ge": [2.79, 2.84, 2.84, 2.84, 2.84, 2.87]}, "largest_move_of_a_host_atom_Å": 0.15, "the_cell's_moment_μB": 1, "moment_on_the_guest_μB": 0.35, "highest_filled_orbital": {"eV": 0.43, "percent_on_the_guest": 21}, "lowest_empty_orbital": {"eV": 1.12, "percent_on_the_guest": 17}}, "-1": {"nearest_atoms_Å": {"Si": [2.43, 2.45, 2.51, 2.51], "Ge": [2.82, 2.82, 2.83, 2.83, 2.84, 2.86]}, "largest_move_of_a_host_atom_Å": 0.1, "the_cell's_moment_μB": 0, "highest_filled_orbital": {"eV": 0.59, "percent_on_the_guest": 20}, "lowest_empty_orbital": {"eV": 1.49, "percent_on_the_guest": 5}}}}}, "structure": {"host": {"relaxed_in": "r²SCAN", "relaxed_by": "our DFT code", "cell": {"a": 5.547}, "sites": [["Ge", "4a", 0, 0, 0], ["Si", "4c", 0.25, 0.25, 0.25]], "starting_structure": "a calculated one from the Materials Project"}, "defect_in_r²SCAN": {"supercell_vectors_Å": [[-8.32, 0.0, 8.32], [0.0, 8.32, 8.32], [-8.32, 8.32, 0.0]], "the_16_nearest_atoms_from_the_guest_by_charge_Å": {"+2, not settled": [["Si", 1.38, -1.48, 1.37], ["Si", -1.39, -1.51, -1.37], ["Si", 1.54, 1.35, -1.5], ["Si", -1.51, 1.35, 1.53], ["Ge", -0.01, 2.72, -0.01], ["Ge", 0.03, -0.02, -2.84], ["Ge", -2.85, -0.03, 0.03], ["Ge", -0.03, -0.03, 2.87], ["Ge", 2.87, -0.03, -0.03], ["Ge", 0.0, -2.95, 0.0], ["Si", 1.39, 4.11, 1.39], ["Si", -1.4, 4.11, -1.39], ["Si", -1.4, 1.37, -4.16], ["Si", 1.4, 1.37, 4.16], ["Si", -4.16, 1.37, -1.4], ["Si", 4.17, 1.38, 1.4]], "+1, not settled": [["Si", 1.38, -1.47, 1.35], ["Si", -1.36, -1.48, -1.37], ["Si", 1.56, 1.29, -1.55], ["Si", -1.56, 1.3, 1.56], ["Ge", 0.0, 2.67, 0.01], ["Ge", -0.07, -0.06, 2.86], ["Ge", -2.86, -0.06, 0.07], ["Ge", 0.08, -0.06, -2.87], ["Ge", 2.88, -0.07, -0.06], ["Ge", 0.01, -2.96, 0.0], ["Si", -1.38, 4.07, -1.38], ["Si", 1.39, 4.07, 1.38], ["Si", -4.16, 1.33, -1.38], ["Si", 1.39, 1.33, 4.16], ["Si", -1.38, 1.33, -4.17], ["Si", 4.17, 1.33, 1.38]], "0": [["Si", 1.38, -1.42, 1.38], ["Si", -1.39, -1.43, -1.38], ["Si", -1.48, 1.4, 1.48], ["Si", 1.49, 1.41, -1.48], ["Ge", 0.01, 2.79, 0.0], ["Ge", 0.06, -0.01, -2.84], ["Ge", -0.05, -0.01, 2.85], ["Ge", -2.85, -0.02, 0.05], ["Ge", 2.85, -0.01, -0.04], ["Ge", 0.0, -2.89, 0.0], ["Si", -1.38, 1.39, -4.15], ["Si", -4.16, 1.39, -1.38], ["Si", -1.39, 4.15, -1.39], ["Si", 1.38, 1.39, 4.16], ["Si", 1.39, 4.16, 1.39], ["Si", 4.16, 1.39, 1.38]], "-1": [["Si", 1.39, -1.41, 1.39], ["Si", -1.39, -1.41, -1.41], ["Si", -1.43, 1.46, 1.43], ["Si", 1.43, 1.46, -1.42], ["Ge", -2.83, -0.02, 0.03], ["Ge", 2.83, -0.01, -0.02], ["Ge", 0.03, -0.02, -2.84], ["Ge", -0.03, -0.01, 2.84], ["Ge", 0.0, -2.84, 0.0], ["Ge", 0.02, 2.87, 0.01], ["Si", -4.15, 1.4, -1.37], ["Si", -1.4, -4.15, 1.39], ["Si", -1.38, 1.41, -4.15], ["Si", 1.39, -4.15, -1.4], ["Si", 4.15, 1.41, 1.38], ["Si", 1.38, 1.41, 4.15]]}}}, "notes": {"on all the methods": ["Charges from +3 to −1 were calculated, in a supercell of 54 atoms whose images lie 11.8 Å apart. There, at one mean-value k-point, away from Γ, VASP relaxed 70 defect structures with PBEsol, and then, with r²SCAN, the best at each charge that the defect held. A relaxation stops, often at its first step in the second functional, once it is predicted to gain under 4 meV more in the first or 8 meV in the second (16 after its first step), and that gain is counted. One that runs out of steps may have up to 50 meV left. The size correction (after Kumagai and Oba) uses a static permittivity of 13.0. Of the structures in PBEsol, 48 began from random places, at charges of +2, +1, 0 and −1. Where PBEsol left other forms near the best there, the lowest few were relaxed in r²SCAN too. That stage found no clearly lower state that is counted.", "Only its likeliest places and some random ones were calculated, so a lower one may have been missed.", "A guest that takes a host atom's site, and leaves that atom between the others, can count as this defect too, but the search often misses such forms. The values aren't compared with those of the two as separate defects, which may cost less.", "Only the nearest neighbours are listed, so longer bonds may be left out.", "Every value leaves out spin–orbit coupling, which in r²SCAN narrows the host's gap by 0.06 eV (7%). It is strong in the 5d shell of Ta, so any level or spin that involves that shell is less sure.", "The host was relaxed with its symmetry kept. On a coarser k-mesh that both codes took, VASP's gap with the supercell's PAW files differs from our DFT code's in HSE06 by +0.009 eV (+0.9%), and in DD-RSH-CAM by +0.058 eV (+5.8%). The conduction-band bottom is set by our DFT code's gap, so depths below it from VASP's cells would change by as much against VASP's own.", "DD-RSH-CAM's share of exact exchange comes from the electronic permittivity in r²SCAN, and wasn't made self-consistent. Fitted to the screening in the random-phase approximation on r²SCAN's bands, its inverse range is 1.22 Å⁻¹.", "The search can still miss a lower structure. In 91 settled defects of a random sample, twelve further random starting structures at each charge that they held lowered the least energy at some Fermi level by over 0.1 eV in 11, in r²SCAN's first supercell. The median of those falls was 0.4 eV (17% of the gap), and the largest 1.9 eV. Counting unstable charges too, 27 of 424 states fell by over 0.1 eV. This record's values include no such further random structures.", "To scale any error here, 0.1 eV is 9.1% of this crystal's gap in HSE06. The tests and other runs of ours that the methods' notes cite mostly used earlier builds of the programs."], "on r²SCAN": ["Aligned by the mean electrostatic potential, HSE06's valence-band top lies 0.21 eV below r²SCAN's, and its conduction-band bottom 0.11 eV above r²SCAN's, whose gap is 0.78 eV with the supercell's settings. Unless it is said below, a deep level stays put while those edges move, so its depth changes by that edge's shift.", "With r²SCAN, VASP also relaxed the states that are stable or nearly so in a larger supercell, of 128 atoms whose images lie 15.7 Å apart, and corrected them likewise. That changed their energies by +0.18 eV at +2, +0.26 eV at +1, +0.11 eV at 0 and +0.02 eV at −1. In that cell they and the perfect crystal were last relaxed with four k-points in place of one, which by itself changed their energies by up to 0.16 eV. The results include those changes, while the structures and the relaxation that follows a capture are the first cell's. Any other charge takes the change of the nearest one that was repeated. Counting from the valence-band top, the first cell alone gave (+2/+1) at 0.10 eV; (+1/0) at 0.66 eV; (0/−1) at 1.03 eV. A still larger cell might move (+1/0) and the formation energy by up to as much again, either way.", "Where one more hole or electron leaves the structure and the other spins much as they were, the number of such carriers that are taken to move with their band edge grows by at most one, and beyond the stable charges it doesn't fall. ", "At a charge of +2, with one unpaired electron and 55% of the atoms' spin on one Ta, it has 4 Si at 2.44 to 2.54 Å and 6 Ge at 2.72 to 2.95 Å. At a charge of +1, it has 4 Si at 2.43 to 2.56 Å and 6 Ge at 2.67 to 2.96 Å. At a charge of 0, with one unpaired electron and 50% of the atoms' spin on one Ta, it has 4 Si at 2.42 to 2.53 Å and 6 Ge at 2.79 to 2.89 Å. At a charge of −1, it has 4 Si at 2.42 to 2.49 Å and 6 Ge at 2.83 to 2.87 Å.", "These energies put the crystal 14 meV per atom above its competing phases of other formulas, which is within the functional's error, so it is taken as level with them, which narrows the chemical potentials' range or fixes them. From its element at 0 K, whatever else that would form, it costs 1.38 eV less.", "At a charge of +1 the defect can capture an electron from the conduction-band bottom, which frees 0.59 eV. The atoms then move, by 1.8 amu^½ Å in mass-weighted distance, and give 0.11 eV to phonons, so the emission peaks at 0.47 eV. By the forces that set off that motion, the phonons' mean energy is 26 meV, and so the Huang–Rhys factor is 4.5. That makes the band 0.13 eV wide at half its height in the cold, and 0.19 eV at 300 K. The two states' parabolas cross 0.48 eV up, which is the classical barrier to capture without light. Any error in HSE06's gap passes into these energies. Stiff modes rule the phonons' mean energy, so the Huang–Rhys factor is a lower bound. This isn't the light of a transition within Ta's own d or f shells, which wasn't calculated. In our tests of an earlier version of this method in GaN, emission peaks were 0.15 to 0.9 eV too low, or 4 to 26% of its gap.", "Where Ta has a partly filled d or f shell, its levels are less sure, since r²SCAN misplaces such a shell. The spin isn't settled, since in the first supercell, with three unpaired electrons the charge of +2 lies only about 0.10 eV higher than with one; and with two unpaired electrons the charge of +1 lies only about 0.12 eV higher than with none. That near the valence-band top, and at so high a charge, (+2/+1) may not lie in the gap at all, given the error of the correction for the cell's size. No sure result came of the search for a distortion that traps an electron at a charge of +1, so a lower state at a charge of 0 may have been missed.", "At a charge of +3, where it isn't stable, the last carriers may be the band's own, which only so small a cell holds near the defect. The size correction reaches 1.6 eV in the first supercell, so the energy at a charge of +3 is less sure. The level (+2/+1) lies inside r²SCAN's own valence band, and would leave the gap if it moved with that edge to HSE06's.", "The chemical potentials rest on energies at 0 K in r²SCAN, by our DFT code, of the elements, the host and any competing phases, each relaxed within its symmetry and searched for lower magnetic states in small cells. Those phases were picked from lists of known and predicted crystals by earlier calculations and learned potentials' estimates, so one may have been missed. Unmeasured cells that seem to be only the host with a little of the guest weren't counted."], "on HSE06": ["Our DFT code then relaxed the perfect cell and seven of the defect's structures in HSE06, on the same lattice. The perfect cell's atoms hardly moved. The valence-band top is the perfect cell's highest level, moved by HSE06's step from its k-point to the true top, and the gap of 1.1 eV is HSE06's by our DFT code.", "At each structure's end our DFT code searched for a lower electronic state, with the net spin free. The atoms were held in that search, so it can miss a state that is lower only once they have moved. For the states that count it found none more than 0.03 eV lower.", "With r²SCAN, VASP also relaxed the states that are stable or nearly so in a larger supercell, of 128 atoms whose images lie 15.7 Å apart, and corrected them likewise. That changed their energies by +0.18 eV at +2, +0.26 eV at +1, +0.11 eV at 0 and +0.02 eV at −1. In that cell they and the perfect crystal were last relaxed with four k-points in place of one, which by itself changed their energies by up to 0.16 eV. HSE06 wasn't run in that cell, and its energies at those charges are given the same changes. A still larger cell might move a level by up to as much again, either way. Any other charge takes the change of the nearest one that was repeated.", "As the Fermi level rises through the gap, the defect's charge goes from +2 to +1, then 0, then −1. (+2/+1) lies 0.16 eV above the valence-band top and 0.93 eV below the conduction-band bottom. (+1/0) lies 0.51 eV above the valence-band top and 0.58 eV below the conduction-band bottom. (0/−1) lies 0.97 eV above the valence-band top and 0.13 eV below the conduction-band bottom.", "Counting from the valence-band top, the study from r²SCAN's energies, in the same gap, has (+2/+1) at 0.18 eV; (+1/0) at 0.51 eV; (0/−1) at 0.94 eV.", "At a charge of +2, with one unpaired electron and 38% of the atoms' spin on one Ta, it has 4 Si at 2.44 to 2.54 Å and 6 Ge at 2.73 to 2.95 Å. At a charge of +1, it has 4 Si at 2.43 to 2.57 Å and 6 Ge at 2.66 to 2.94 Å. At a charge of 0, with one unpaired electron and 36% of the atoms' spin on one Ta, it has 4 Si at 2.42 to 2.54 Å and 6 Ge at 2.79 to 2.87 Å. At a charge of −1, it has 4 Si at 2.43 to 2.50 Å and 6 Ge at 2.82 to 2.86 Å.", "The defect's own relaxation in HSE06 gained 0.01 eV at +3, 0.01 eV at +2, 0.00 eV at +1, 0.00 eV at 0 and 0.00 eV at −1.", "At a charge of +1 the defect can capture an electron from the conduction-band bottom, which frees 0.58 eV. The atoms then move, by 1.7 amu^½ Å in mass-weighted distance, and give 0.13 eV to phonons, so the emission peaks at 0.45 eV. By the forces that set off that motion, the phonons' mean energy is 26 meV, and so the Huang–Rhys factor is 5.1. That makes the band 0.14 eV wide at half its height in the cold, and 0.20 eV at 300 K. The two states' parabolas cross 0.37 eV up, which is the classical barrier to capture without light. Any error in HSE06's gap passes into these energies. Stiff modes rule the phonons' mean energy, so the Huang–Rhys factor is a lower bound. This isn't the light of a transition within Ta's own d or f shells, which wasn't calculated. This hybrid's light, as it's calculated here, wasn't checked against measurement.", "Where Ta has a partly filled d or f shell, its levels are less sure, since its starting structures and spins come from semilocal functionals, and a hybrid too can misplace such a shell. That near the valence-band top, and at so high a charge, (+2/+1) may not lie in the gap at all, given the error of the correction for the cell's size. No sure result came of the search for a distortion that traps an electron at a charge of +1, so a lower state at a charge of 0 may have been missed."], "on DD-RSH-CAM": ["Our DFT code then relaxed the perfect cell and seven of the defect's structures in DD-RSH-CAM, on the same lattice. The perfect cell's atoms hardly moved. The valence-band top is the perfect cell's highest level, moved by DD-RSH-CAM's step from its k-point to the true top, and the gap of 1.0 eV is DD-RSH-CAM's by our DFT code. DD-RSH-CAM's share of exact exchange falls from 100% at short range to 8% at long range, which is the inverse of the crystal's electronic permittivity, and is half way between at 0.4 Å.", "At each structure's end our DFT code searched for a lower electronic state, with the net spin free. The atoms were held in that search, so it can miss a state that is lower only once they have moved. For the states that count it found none more than 0.03 eV lower.", "With r²SCAN, VASP also relaxed the states that are stable or nearly so in a larger supercell, of 128 atoms whose images lie 15.7 Å apart, and corrected them likewise. That changed their energies by +0.18 eV at +2, +0.26 eV at +1, +0.11 eV at 0 and +0.02 eV at −1. In that cell they and the perfect crystal were last relaxed with four k-points in place of one, which by itself changed their energies by up to 0.16 eV. DD-RSH-CAM wasn't run in that cell, and its energies at those charges are given the same changes. A still larger cell might move a level by up to as much again, either way. Any other charge takes the change of the nearest one that was repeated.", "As the Fermi level rises through the gap, the defect's charge goes from +2 to +1, then 0, then −1. (+2/+1) lies 0.12 eV above the valence-band top and 0.89 eV below the conduction-band bottom. (+1/0) lies 0.45 eV above the valence-band top and 0.56 eV below the conduction-band bottom. (0/−1) lies 0.88 eV above the valence-band top and 0.13 eV below the conduction-band bottom.", "Counting from the valence-band top, the study from r²SCAN's energies, in HSE06's gap of 1.1 eV, has (+2/+1) at 0.18 eV; (+1/0) at 0.51 eV; (0/−1) at 0.94 eV. That puts (+2/+1) 0.91 eV, (+1/0) 0.59 eV and (0/−1) 0.16 eV below HSE06's conduction-band bottom.", "At a charge of +2, with one unpaired electron and 37% of the atoms' spin on one Ta, it has 4 Si at 2.44 to 2.54 Å and 6 Ge at 2.74 to 2.95 Å. At a charge of +1, it has 4 Si at 2.44 to 2.57 Å and 6 Ge at 2.67 to 2.94 Å. At a charge of 0, with one unpaired electron and 35% of the atoms' spin on one Ta, it has 4 Si at 2.43 to 2.55 Å and 6 Ge at 2.79 to 2.87 Å. At a charge of −1, it has 4 Si at 2.43 to 2.51 Å and 6 Ge at 2.82 to 2.86 Å.", "The defect's own relaxation in DD-RSH-CAM gained 0.00 eV at +3, 0.00 eV at +2, 0.01 eV at +1, 0.01 eV at 0 and 0.01 eV at −1.", "At a charge of +1 the defect can capture an electron from the conduction-band bottom, which frees 0.56 eV. The atoms then move, by 1.7 amu^½ Å in mass-weighted distance, and give 0.13 eV to phonons, so the emission peaks at 0.43 eV. By the forces that set off that motion, the phonons' mean energy is 26 meV, and so the Huang–Rhys factor is 4.9. That makes the band 0.14 eV wide at half its height in the cold, and 0.20 eV at 300 K. The two states' parabolas cross 0.36 eV up, which is the classical barrier to capture without light. Any error in DD-RSH-CAM's gap passes into these energies. Stiff modes rule the phonons' mean energy, so the Huang–Rhys factor is a lower bound. This isn't the light of a transition within Ta's own d or f shells, which wasn't calculated. This hybrid's light, as it's calculated here, wasn't checked against measurement.", "Where Ta has a partly filled d or f shell, its levels are less sure, since its starting structures and spins come from semilocal functionals, and a hybrid too can misplace such a shell. That near the valence-band top, and at so high a charge, (+2/+1) may not lie in the gap at all, given the error of the correction for the cell's size. No sure result came of the search for a distortion that traps an electron at a charge of +1, so a lower state at a charge of 0 may have been missed."]}, "run_times": ["HSE06 single point, with a search for lower states, in our DFT code (54 atoms): 113 s on 8 vCPUs (AMD EPYC).", "HSE06 relaxation, with a search for lower states, in our DFT code (54 atoms): 66 s on 8 vCPUs (AMD EPYC).", "HSE06 band edges of the host in our DFT code (2 atoms): 5 s on 16 vCPUs (AMD EPYC).", "HSE06 relaxation, with a search for lower states, in our DFT code, 6 runs (55 atoms): 16 to 30 s each on one H200.", "HSE06 relaxation, with a search for lower states, in our DFT code (55 atoms): 17 s on one H100.", "DD-RSH-CAM single point, with a search for lower states, in our DFT code (54 atoms): 104 s on 8 vCPUs (AMD EPYC).", "DD-RSH-CAM relaxation, with a search for lower states, in our DFT code (54 atoms): 64 s on 8 vCPUs (AMD EPYC).", "DD-RSH-CAM band edges of the host in our DFT code (2 atoms): 7 s on 16 vCPUs (AMD EPYC).", "DD-RSH-CAM relaxation, with a search for lower states, in our DFT code, 6 runs (55 atoms): 19 to 52 s each on one H200.", "DD-RSH-CAM relaxation, with a search for lower states, in our DFT code (55 atoms): 52 s on one H100.", "HSE06 single point, with a search for lower states, in our DFT code (55 atoms): 12 s on one H100.", "DD-RSH-CAM single point, with a search for lower states, in our DFT code (55 atoms): 34 s on one H200.", "HSE06 single point of a reference in our DFT code (1 atoms): 13 s on 8 vCPUs (AMD EPYC).", "r²SCAN single point, with a search for lower states, in our DFT code, 5 runs (54 to 55 atoms): 35 to 95 s each on 8 vCPUs (AMD EPYC, Intel Xeon).", "r²SCAN single point of a reference in our DFT code (1 atoms): 5 s on 8 vCPUs (Intel Xeon).", "G₀W₀ of the host in our DFT code (2 atoms): 7 s on 16 vCPUs (AMD EPYC).", "G₀W₀ of a doped supercell in our DFT code (55 atoms): 76 s on 16 vCPUs (Intel Xeon)."]}